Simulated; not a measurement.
{"formula": "MgFe2O4", "space_group": "Imma", "property": "the optical frequencies, with the atoms that move in each", "method": {"name": "lattice dynamics at Γ, starting from the crystal as relaxed in r²SCANh", "program": "our DFT code", "run_in": "r²SCANh", "as_run": ["Our DFT code calculated the vibrations at Γ from displacements in r²SCANh, for the relaxed crystal, in its magnetic order. The force constants come from a coarser k-mesh than usual, on which soft polar vibrations come out too soft."], "in_general": "The harmonic frequencies at the zone centre of the primitive cell are calculated in the ground state's own method and magnetic order, for a metal or an insulator. They leave out the longitudinal shift, anharmonicity and the rest of the zone, so they can't show that a crystal is stable. Against 15 or more crystals' measurements, r²SCAN's and HSE06's highest frequency was typically 2 or 3% off, more if soft. Our DFT code gives the force constants, or VASP the forces on displaced atoms, from which our own scripts take them. The scripts impose the crystal's symmetry and the acoustic sum rule, and find the modes.", "caveats": ["The real crystal is a cubic spinel that is mostly inverse, with Mg and Fe mixed on the octahedral sites. This is an ordered model of the wholly inverse one, in Imma, whose a and b axes lie at 45° to the cube's."]}, "notes": ["Our DFT code calculated the vibrations at Γ from displacements in r²SCANh, for the relaxed crystal, in its magnetic order. The force constants come from a coarser k-mesh than usual, on which soft polar vibrations come out too soft."], "values": {"lowest_optical_vibration_at_Γ_in_cm⁻¹": 142, "highest_vibration_at_Γ_without_the_longitudinal_shift_in_cm⁻¹": 713}, "structure": {"cell": {"a": 5.894, "b": 5.907, "c": 8.326}, "sites": [["Mg", "4a", 0, 0, 0], ["Fe", "4c", 0.25, 0.25, 0.25], ["Fe", "4e", 0, 0.25, 0.6197], ["O", "8h", 0, 0.0131, 0.2488], ["O", "8i", 0.2414, 0.25, 0.0121]], "relaxed_in": "r²SCANh", "starting_structure": "a guess, made by putting its elements into the structure of NiFe2O4 from the Materials Project"}, "notes_on_the_results": {"notes": ["Optical vibrations at Γ in cm⁻¹, each with the element that has the largest share of its kinetic energy: 142 (86% Fe), 153 (74% Fe), 190 (56% Mg), 193 (93% Fe), 213 (77% Fe), 219 (77% Fe), 221 (79% Fe), 225 (70% Fe), 239 (46% Fe), 281 (61% Fe), 285 (57% Mg), 317 (79% O), 324 (100% O), 327 (99% O), 332 (100% O), 341 (100% O), 351 (99% O), 384 (58% O), 391 (53% O), 399 (69% O), 408 (73% O), 410 (49% O), 412 (52% Mg), 432 (46% Fe), 436 (58% Mg), 479 (86% O), 490 (85% O), 491 (83% O), 494 (71% Mg), 499 (96% O), 509 (88% O), 528 (85% O), 540 (85% O), 557 (94% O), 562 (85% O), 579 (94% O), 616 (94% O), 693 (98% O), 713 (100% O). In a polar crystal these are the transverse frequencies.", "Each element's frequency in cm⁻¹, if one of its atoms moved in every primitive cell, all in step, with the other atoms held, as a root mean square over sites and directions: Mg 366, Fe 287 and O 461. The root mean square of all the frequencies at Γ, with the three acoustic ones as zero, is 405 cm⁻¹."]}, "run_times": {"this_calculation": ["Our DFT code, r²SCANh finite-difference Γ-point phonons with their ground state (14 atoms, 3×3×3 k-mesh, spin-polarised): 17 min on 16 vCPUs (Intel Xeon)."]}}